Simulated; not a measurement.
{"formula": "C18H6F6N2O4", "space_group": "P2_1/c", "property": "point defect", "of": {"defect": "Cl on F's site", "site": ["F", "4e", 0.3348, 0.0179, 0.7242]}, "method": {"name": "DD-RSH-CAM supercell at one k-point, with the atoms held where r²SCAN+rVV10 left them after a search in PBEsol, and corrected for its size", "program": "VASP 6.6.1, with our DFT code for the band gap and the permittivities, and pydefect 0.10.1 for the correction"}, "notes": ["Charges from +2 to −2 were calculated, in a supercell of 144 atoms whose images lie 9.6 Å apart. There, at one mean-value k-point, away from Γ, VASP relaxed 17 defect structures with PBEsol, and then, with r²SCAN+rVV10, the best at each charge that the defect held. A relaxation stops, often at its first step in the second functional, once it is predicted to gain under 4 meV more in the first or 8 meV in the second, and that gain is counted. One that runs out of steps may have up to 50 meV left. The size correction (after Kumagai and Oba) uses a static permittivity of 3.0 to 4.2 by axis. Of three sites it is on the one that is lowest at a charge of 0, by 0.04 and 0.09 eV in PBEsol. Its other charges were started only there, and on another site its levels may differ.", "An electron that might trap itself beside it wasn't sought. Only the nearest neighbours are listed, so longer bonds may be left out.", "In our tests on nine oxides of Zn, Cd or main-group metals, DD-RSH-CAM's gap was always wider than the measured one, by 0.7 eV on average. So this gap may be too wide, and levels may lie nearer one edge or both than is given.", "The remaining notes are on the crystal's structure and ground state.", "In a crystal of molecules, the gap in r²SCAN+rVV10 was typically 35 to 45% narrower than by G₀W₀ in our tests."], "caution": "Some of these results are doubtful; see the notes after them.", "values": {"host_band_gap_eV": 4.78, "stable_charges": [0], "transition_levels": []}, "structure": {"cell": {"a": 10.365, "b": 4.792, "c": 17.428, "beta": 121.24}, "sites": [["C", "4e", 0.0127, 0.2657, 0.424], ["C", "4e", 0.0526, 0.0513, 0.4866], ["C", "4e", 0.069, 0.5803, 0.3338], ["C", "4e", 0.1128, 0.1434, 0.8987], ["C", "4e", 0.1974, 0.5666, 0.0228], ["C", "4e", 0.256, 0.2344, 0.4349], ["C", "4e", 0.2976, 0.0211, 0.498], ["C", "4e", 0.3082, -0.0113, 0.8496], ["C", "4e", 0.3981, 0.5942, 0.3067], ["H", "4e", 0.0963, 0.6328, 0.6074], ["H", "4e", 0.2331, 0.7328, 0.0715], ["H", "4e", 0.4079, 0.5756, 0.0268], ["O", "4e", 0.0476, 0.2072, 0.2032], ["O", "4e", 0.1799, 0.6586, 0.3147], ["N", "4e", 0.3535, 0.1842, 0.9071], ["F", "4e", 0.3348, 0.0179, 0.7242], ["F", "4e", 0.4004, 0.629, 0.7978], ["F", "4e", 0.4601, 0.4977, 0.6452]], "relaxed_in": "r²SCAN+rVV10", "starting_structure": "a measured one from the Crystallography Open Database"}, "ground_state": {"method": "r²SCAN+rVV10", "program": "our DFT code", "energy_above_hull_meV_per_atom": 259, "magnetic_order": "none"}, "notes_on_the_results": {"notes": ["VASP then ran DD-RSH-CAM on two of the defect's structures and on the perfect cell, with the atoms held. Those are the states that were stable in r²SCAN or might become so, and the hybrid hasn't tested any other charge. The valence-band top is the perfect cell's highest level, moved by r²SCAN's step from its k-point to the true top, and the gap of 4.8 eV is DD-RSH-CAM's by our DFT code. DD-RSH-CAM's share of exact exchange falls from 100% at short range to 33% at long range, which is the inverse of the crystal's electronic permittivity, and is half way between at 0.4 Å.", "The defect is neutral at every Fermi level, with no level found in the gap. No positive state was found to be stable in the gap. No negative state was found to be stable in the gap (though the crossing (0/−2) lies only 0.13 eV inside the conduction band).", "Counting from the valence-band top, the study from r²SCAN+rVV10's energies, in HSE06's gap of 3.4 eV, has no level in the gap.", "At a charge of 0, it has 1 C at 1.76 Å, where F had 1 C at 1.34 Å, and lies 0.3 Å off the site.", "At a charge of −2, DD-RSH-CAM leaves a force of 1.5 eV/Å, net of any in the perfect cell, on an atom of a localised state that misses being stable by 0.26 eV, so that state might gain up to some tenths of an eV by relaxing.", "The remaining notes are on the crystal's structure and ground state.", "Its volume ends 8% smaller than in the measured structure from which it began. The calculation leaves out thermal and zero-point expansion."], "on_the_method": {"known_error": "This sort of defect wasn't checked systematically, but donors' levels deeper than 0.1 eV were 0.4 eV from measured ones on average, and anion vacancies' 0.2 eV."}}, "run_times": {"this_property": ["Our DFT code, r²SCAN DFPT permittivity and Born charges with their ground state (72 atoms, 24 k-points, further k-points of its own for the field's response): 29 s on 16 vCPUs (AMD EPYC).", "Our DFT code, RPA@r²SCAN dielectric matrix at one q-point with its ground state (72 atoms, 2 k-points, 3,088 empty bands, 100 eV screening cutoff): 6.0 min on 16 vCPUs (AMD EPYC).", "Our DFT code, DD-RSH-CAM single point (72 atoms, 18 k-points): 6.9 min on 32 vCPUs (Intel Xeon).", "Our DFT code, DD-RSH-CAM's screened stand-in single point with band energies (72 atoms, 18 k-points, bands at 3 k-points): 9.7 min on 32 vCPUs (Intel Xeon).", "Our DFT code, r²SCAN single point, 2 runs (72 atoms): 10 s (16 k-points) and 55 s (48 k-points) on 16 vCPUs.", "Our DFT code, r²SCAN single point with band energies, 4 runs (72 atoms): from 10 s (30 k-points, bands at 4 k-points) to 24 s (16 k-points, bands at 42 k-points) on 16 vCPUs (AMD EPYC), summing to 59 s.", "Our DFT code, HSE06 single point with band energies (72 atoms, 18 k-points, bands at 3 k-points): 6.7 min on 32 vCPUs (Intel Xeon).", "Our DFT code, r²SCAN DFPT Γ-point phonons, permittivity and Born charges with their ground state (72 atoms, 24 k-points, further k-points of its own for the field's response): 10 min on 16 vCPUs (Intel Xeon).", "pydefect, finite-size charge corrections, 14 runs: 2 to 3 s each on 4 vCPUs (Intel Xeon), summing to 31 s.", "Its runs, timed or not, include those on the perfect crystal, and the semilocal search for the defect's structures."]}}